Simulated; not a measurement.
{"subject": "Segregation of Cl in place of Al to the coincidence interface of Al-terminated θ-CuAl2(001) with Ta-terminated WC-type TaN(0001)", "series": ["Guests in place of Al at the coincidence interface of Al-terminated θ-CuAl2(001) with Ta-terminated WC-type TaN(0001), in which the guest changes", "Cl in place of Al at the interfaces of CuAl2 (θ phase), in which the other material or the faces that meet changes"], "method": "Plane-wave PAW r²SCAN, at a cutoff of 510 eV, with no spin–orbit coupling, zero-point energy or entropy. The periodic cell has 198 sites and one guest for every 1.08 nm² of the interface, 8.5 Å from its images. Its size is fixed, and its second interface, whose atoms are held, is 13.0 Å away across the CuAl2. The learned potential PET-MAD proposed forms at the interface from 83 starts. r²SCAN relaxed 7 of those forms, mostly the likeliest to be lowest. The perfect crystal, in a cell of 96 sites, was searched likewise. Throughout, the perfect crystal included, the guest replaces one Al atom. It may prefer another sort of site, which isn't compared here. A guest beside a vacancy wasn't tried, and a large one may lie lower there. Nor was it tried on the sites of the TaN or inside that, where it may lie lower. Relaxations ran to 0.015 eV/Å, looser than the program's default, on 4 k-points with a Gaussian smearing of 0.25 eV. Each energy is a single point on 22 k-points, at a smearing of 0.15 eV, with a search for lower electronic states, extrapolated to no smearing. In those the program solves a few k-points and interpolates to the rest, which isn't its default, and the search's trials take a coarser mesh. The other cells' meshes are about as dense. The other methods are such single points on r²SCAN's lowest structures, scaled to their own volume of CuAl2: PBEsol (480 eV, lengths × 1.0011) and RPBE (480 eV, lengths × 1.0199). Neighbours are an element's atoms up to 1.25 times as far as its nearest. A Bader charge is left out where the program warned that the basins are ill-defined. A segregation energy is a form's energy less that of the guest's lowest form in the perfect crystal, so a negative one means that the interface binds it. Whether the guest would dissolve or precipitate isn't tested.", "known_errors": "In our tests on 6 cases at interfaces, twice the area moved the lowest segregation energy by 0.04 eV on average (8% of the mean size, and at most 0.11 eV), and the change in the work of separation by 0.07 eV on average (8% of the mean size, and at most 0.18 eV). Harder searches on other potentials found a form over 0.05 eV lower, in the bulk or at the interface, in none of 20 random cases, and on the faces in 4 of 20. None of those tests had a compound wire or SiO2. ", "lab_check": "Too few measurements could be compared to pass or fail our segregation energies at interfaces. Against the only one, a loosely measured enthalpy at Al's interface with Al₂O₃, r²SCAN bound the guest too weakly, by 57% of the measured size.", "clean_interface": {"method": "r²SCAN", "surface_cells_of_wire_and_partner": [3, 15], "angle_between_their_shortest_lattice_vectors_deg": 15.0, "wire_strain_percent": 0, "partner_principal_strains_percent": [0.1, -3.7], "wire_thickness_A": 13.0, "partner_thickness_A": 11.0, "wire_atoms_in_a_full_layer": 18, "wire_atoms_added_at_the_interface": 3, "wires_outer_layers": [{"atoms": 15, "spacing_from_the_partners_first_layer_A": 2.29}], "pairs_across_the_interface": {"Al-N": {"shortest_A": 3.65}, "Al-Ta": {"shortest_A": 2.73, "within_3.49_A": {"pairs_per_nm2": 41.7, "mean_A": 2.83}}, "Cu-Ta": {"shortest_A": 4.0}}, "work_of_separation_J_m2": 4.26, "parted_face": "The faces keep the interface's own arrangement or number of atoms, so they aren't both perfect.", "work_of_adhesion_against_a_perfect_face_J_m2": 3.75, "work_of_parting_one_layer_within_the_wire_J_m2": 2.36, "found_by": "learned potentials' searches over translations and the number of the wire's formula units, with the lowest forms relaxed in r²SCAN. The orientation and termination were chosen, and the interface was kept sharp.", "antisites": "Unlike atoms of the wire have changed places beside the clean interface, so some may lie on the other element's sites. Sites here are named by their atoms in the clean cell. So a guest or vacancy in such an atom's place is really on the other sublattice, and its binding includes that antisite's removal, while the other element in its place restores the crystal's order."}, "in_the_perfect_crystal": [{"form": "in place of Al", "r²SCAN": {"site_without_the_guest": {"neighbours": "4 Cu at a mean 2.56 Å and 11 Al at a mean 3.04 Å", "Voronoi_volume_A3": 15.6}, "guest_off_that_site_A": 1.29, "guest_to_neighbours_A": {"Al": [2.39, 2.39, 2.43, 2.99], "Cu": [2.83, 2.83, 3.42, 3.42, 3.48, 3.48]}, "guest_Voronoi_volume_A3": 18.1, "largest_move_of_the_host_A": 0.47}}], "at_the_interface": [{"form": "in place of Al, 3.2 Å from the plane", "such_places_per_nm2": 0.93, "r²SCAN": {"site_without_the_guest": {"neighbours": "3 Cu at a mean 2.64 Å and 6 Al at a mean 2.85 Å", "Voronoi_volume_A3": 17.6}, "guest_off_that_site_A": 1.19, "guest_to_neighbours_A": {"Al": [2.24, 2.35], "Cu": [3.04, 3.19, 3.64, 3.72, 3.74]}, "guest_Voronoi_volume_A3": 20.6, "largest_move_of_the_host_A": 0.5, "guest_Bader_charge_e": -1.0, "segregation_energy_eV": -1.53}}, {"form": "in place of Al, 1.2 Å from the plane", "such_places_per_nm2": 0.93, "r²SCAN": {"site_without_the_guest": {"neighbours": "9 Al at a mean 2.95 Å, 3 Ta at a mean 2.85 Å, 2 Cu at a mean 3.40 Å and 3 N at a mean 4.41 Å", "Voronoi_volume_A3": 16.9}, "guest_off_that_site_A": 0.57, "guest_to_neighbours_A": {"Ta": [2.41, 2.45, 2.46], "Al": [2.96, 2.97, 3.06, 3.06, 3.08, 3.09, 3.36, 3.6], "N": [3.21]}, "guest_Voronoi_volume_A3": 17.8, "largest_move_of_the_host_A": 0.21, "segregation_energy_eV": -0.44}}, {"form": "in place of Al, 1.2 Å from the plane", "such_places_per_nm2": 0.93, "r²SCAN": {"site_without_the_guest": {"neighbours": "1 Cu at a mean 2.44 Å, 7 Al at a mean 2.92 Å and 3 Ta at a mean 2.84 Å", "Voronoi_volume_A3": 17.3}, "guest_off_that_site_A": 0.55, "guest_to_neighbours_A": {"Ta": [2.43, 2.45, 2.45], "Al": [2.94, 2.97, 3.07, 3.09, 3.1, 3.11, 3.6], "N": [3.21], "Cu": [3.3, 3.77, 3.87]}, "guest_Voronoi_volume_A3": 18.3, "largest_move_of_the_host_A": 0.54, "guest_Bader_charge_e": -0.86, "segregation_energy_eV": -0.43}}, {"form": "in place of Al, 1.2 Å from the plane (the roomiest site)", "such_places_per_nm2": 0.93, "r²SCAN": {"site_without_the_guest": {"neighbours": "1 Cu at a mean 2.76 Å, 7 Al at a mean 2.95 Å and 3 Ta at a mean 2.87 Å", "Voronoi_volume_A3": 18.3}, "guest_off_that_site_A": 0.54, "guest_to_neighbours_A": {"Ta": [2.45, 2.47, 2.49], "Al": [2.94, 2.95, 3.09, 3.09, 3.1, 3.15], "N": [3.27]}, "guest_Voronoi_volume_A3": 19.2, "largest_move_of_the_host_A": 0.44, "segregation_energy_eV": -0.17}}, {"form": "in place of Al, 1.2 Å from the plane", "such_places_per_nm2": 0.93, "r²SCAN": {"site_without_the_guest": {"neighbours": "2 Cu at a mean 2.64 Å, 7 Al at a mean 2.98 Å and 3 Ta at a mean 2.87 Å", "Voronoi_volume_A3": 17.1}, "guest_off_that_site_A": 0.59, "guest_to_neighbours_A": {"Ta": [2.43, 2.44, 2.45], "Al": [2.94, 2.96, 3.03, 3.11, 3.12, 3.13], "Cu": [3.14, 3.4, 3.84], "N": [3.21]}, "guest_Voronoi_volume_A3": 18.1, "largest_move_of_the_host_A": 0.3, "segregation_energy_eV": -0.16}}, {"form": "in place of Al, 1.2 Å from the plane", "such_places_per_nm2": 0.93, "r²SCAN": {"site_without_the_guest": {"neighbours": "8 Al at a mean 2.90 Å, 3 Ta at a mean 2.84 Å and 2 N at a mean 4.24 Å", "Voronoi_volume_A3": 17.7}, "guest_off_that_site_A": 0.55, "guest_to_neighbours_A": {"Ta": [2.42, 2.46, 2.46], "Al": [2.94, 2.96, 3.03, 3.06, 3.13, 3.14, 3.36], "N": [3.23]}, "guest_Voronoi_volume_A3": 18.3, "largest_move_of_the_host_A": 0.88, "guest_Bader_charge_e": -0.88, "segregation_energy_eV": -0.11}}], "lowest_form": {"segregation_energy_eV": {"r²SCAN": -1.53, "PBEsol": -1.53, "RPBE": -1.46}, "agreement": "The methods agree on the sign. In r²SCAN, PBEsol and RPBE the interface binds the guest. They span 0.07 eV, or 5% of the largest."}, "cohesion": {"method": "The cell is parted between its two materials by 13 Å of vacuum, with a dipole correction, and relaxed. The change in the work of separation is the guest's energy on the faces less that in its lowest form at the interface (Rice and Wang's measure), so a positive one strengthens it and a negative one embrittles it. This is ideal brittle parting, with no plasticity, and it matters only as far as the guest gathers there. r²SCAN relaxed 5 of the potential's forms on the faces. The two materials stay joined at the cell's second interface.", "lab_check": "This sort missed its lab check, of the sign of a guest's effect on adhesion. With the guest in the lowest form that counted on either face, r²SCAN (in some cases r²SCAN+rVV10) had the right sign in 12 of 13 cases where it lowers a measured adhesion, and in 6 of 11 where it raises one (3 of 11 before we found values on oxides' faces unsound, and stopped counting them). With the guest kept on the wire's face those were 9 of 13 and 9 of 11. Most of the measurements are loose, and a bare face can be far more reactive than a real one.", "doubts": ["Some of these results are doubtful; see the notes after them."], "with_the_guest_on_the_face_of_the_wire": {"form": "1.8 Å beyond the outermost plane of the face of CuAl2, with one Al site left empty 2.2 Å away", "r²SCAN": {"site_without_the_guest": {"neighbours": "4 Al at a mean 2.65 Å"}, "guest_off_that_site_A": 2.25, "guest_to_neighbours_A": {"Al": [2.12]}, "largest_move_of_the_host_A": 0.41, "guest_Bader_charge_e": -0.85, "change_in_work_function_eV": 0.7, "segregation_energy_eV": -4.17}, "change_in_work_of_separation_eV_per_guest": {"r²SCAN": -2.64, "PBEsol": -2.49, "RPBE": -2.55}, "at_this_coverage": {"r²SCAN": {"J_m2": -0.39, "percent_of_the_clean_work": -9.2}}, "agreement": "The methods agree on the sign. In r²SCAN, PBEsol and RPBE it lowers the work of this parting, which may not be the easiest. They span 0.15 eV, or 6% of the largest."}, "with_the_guest_on_the_face_of_the_other_material": "No form there counted, so there's no value, though that parting may be the easier one.", "notes_on_the_results": {"doubts": ["Relaxed again without the guest, the host of the form on the CuAl2 ends in another form, 0.20 eV below the clean parted cell in r²SCAN. The guest's energies there count from that host. If it takes that form only once the guest has gone, they're too high by as much.", "In r²SCAN, on the faces, the cell without the guest is magnetic, which may be an artefact.", "The clean CuAl2 parts more easily within itself, so this isn't where the joint would break, and its own atoms may also gain by staying on the other face.", "So its faces are metastable, and the value of a guest that disturbs them is unsure by up to about 1.5 eV."]}}, "structure": {"about": "The lowest form at the interface, relaxed in r²SCAN, in Å, from the guest outwards. The interface is normal to z.", "cell": [[6.001, 6.001, 0.0], [-12.001, 6.001, 0.0], [-0.927, -0.064, 23.993]], "atoms": "Cl 0.00 0.00 0.00; Al 0.23 0.14 2.22; Al 1.45 1.55 -1.01; Cu 0.74 -2.26 -1.89; Cu -2.41 0.92 -1.87; Al -1.17 2.91 -0.80; Al 2.86 -1.27 -0.87; Al -1.74 -1.95 2.05; Al -2.56 0.92 2.15; Al -1.37 -1.19 -2.98; Al 1.59 -0.20 -3.14; Al 0.97 -2.72 2.02; Cu 3.52 0.89 0.24; Al -0.69 2.93 2.06; Al -0.32 1.76 -3.19; Al -2.50 -2.59 -0.76; Al 3.01 -0.64 2.07; Al 2.26 2.10 2.06; Cu 0.98 3.57 0.38; Cu -0.44 -3.71 -0.10; Al -3.78 -0.28 -0.26; Cu -3.26 2.21 0.18; Cu 3.69 0.89 -2.07; Cu 0.82 3.83 -1.98; Ta -0.15 -1.47 4.37; Al 1.77 -4.22 -0.81; Ta -0.94 1.35 4.38; Ta 1.85 0.54 4.37; Cu 0.59 -2.28 -4.35; Cu -2.34 0.79 -4.30; Al -4.54 -0.97 2.19; Al 2.79 2.90 -3.31; Al -0.22 -4.26 -3.11; Al 2.72 -3.19 -3.23; Ta -2.93 -0.67 4.39; Al -0.33 -0.22 -5.36; Al -3.36 2.85 -3.14; Cu -5.05 1.55 -1.35; Al -4.42 -0.08 -3.22; Al -3.40 3.80 2.09; Al 3.86 -3.44 2.05; Ta 2.65 -2.26 4.34; Al 5.01 1.32 2.12; Ta 1.06 3.34 4.39; Al 5.66 -0.25 -0.65; Al 4.65 -3.26 -0.87; Al 4.66 -1.17 -3.25; Al -1.40 4.67 -3.15; Cu 0.67 3.80 -4.34; Al -3.29 4.75 -0.81; N 0.25 0.15 5.84; Al 1.60 1.71 -5.39; Cu 3.75 0.87 -4.46; Al -5.31 1.80 2.04; Ta -2.15 -3.46 4.37; Al 2.66 -1.25 -5.36; Ta 0.66 -4.27 4.35; Ta -3.74 2.15 4.40; Ta -1.73 4.15 4.35; Cu 3.60 -5.20 0.36; Al 5.81 -1.40 2.16; N -1.74 -1.85 5.85; Cu -5.27 3.59 0.23; Ta 4.65 -0.26 4.38; Al -3.06 -1.44 -5.45; Al -1.51 2.95 -5.51; N -2.54 0.95 5.84; N 1.05 -2.65 5.83; Al -6.49 -0.37 -0.61; N -0.55 2.96 5.84; N 3.04 -0.65 5.84; N 2.25 2.15 5.84; Cu 3.66 -5.25 -2.09; Cu 0.81 -1.98 -6.75; Cu -2.41 0.60 -6.68; Ta -5.74 0.16 4.36; Al -4.32 1.76 -5.51; Cu 6.64 -2.09 -2.10; Al 1.65 -4.24 -5.71; Al -1.17 -3.46 -6.33; Ta -0.14 -1.45 7.28; Al -6.37 1.81 -3.38; Ta -0.94 1.35 7.28; N -4.55 -1.04 5.84; Ta 3.46 -5.05 4.39; Ta 1.86 0.55 7.28; Al -0.04 1.41 -7.41; Al -7.28 -0.30 2.12; Cu 3.33 0.55 -6.80; Ta 5.46 -3.06 4.37; N -3.34 3.76 5.84; Al 4.48 -3.08 -5.49; Cu 0.86 3.85 -6.70; N 3.84 -3.44 5.83; N 5.05 1.35 5.84; Cu 3.64 -5.32 -4.49; Ta -2.94 -0.65 7.28; Ta 2.65 -2.25 7.28; Al 5.62 -0.25 -5.78; Ta 1.06 3.35 7.28; N -5.35 1.76 5.84; Al 7.84 0.53 2.05; N 1.85 -5.44 5.84; Al -6.24 -0.19 -5.50; Al 7.63 -0.17 -3.32; Ta -2.14 -3.45 7.28; Cu 6.70 -2.15 -4.52; N 5.85 -1.45 5.84; Ta 0.65 -4.25 7.28; Ta -3.74 2.15 7.27; Ta -1.74 4.15 7.27; Al -0.81 -1.01 -8.51; Ta 4.65 -0.25 7.28; Al -3.50 4.88 -6.23; Ta 7.47 -1.06 4.37; N 0.26 0.15 8.74; Al 1.94 -0.58 -8.53; Al 2.38 2.18 -8.50; N -1.74 -1.85 8.74; N -2.54 0.96 8.73; Cu -1.94 1.10 -8.89; N 1.06 -2.65 8.74; N -0.54 2.95 8.73; Cu 0.21 -3.14 -8.70; Ta -5.74 0.15 7.27; N 2.26 2.15 8.74; N 3.06 -0.65 8.74; Al 2.56 -3.31 -8.33; Al -3.64 -0.97 -8.54; Cu 3.97 -5.03 -6.81; N -7.34 -0.24 5.83; Cu 0.28 3.32 -8.89; Ta 3.46 -5.05 7.27; Al -2.22 3.59 -8.53; Ta 5.46 -3.04 7.27; Al -4.28 1.73 -8.43; Al 4.67 -1.19 -8.33; Cu 6.40 -2.59 -6.83; Cu 4.51 1.17 -8.71; N -4.54 -1.04 8.73; N -3.34 3.76 8.72; N 3.85 -3.44 8.73; N 5.06 1.36 8.74; Ta -0.14 -1.45 10.19; Ta -0.94 1.35 10.20; N -5.35 1.76 8.72; Ta 1.86 0.55 10.20; N 1.85 -5.44 8.72; Ta 7.46 -1.04 7.27; Al -6.35 -0.36 -8.43; N 5.85 -1.44 8.73; Ta -2.94 -0.64 10.18; Al 5.08 -3.73 -8.57; Ta 1.06 3.35 10.18; Ta 2.66 -2.25 10.20; Al 6.83 0.54 -8.32; Ta -0.01 1.40 -10.82; Ta -2.14 -3.45 10.19; Ta 0.78 -1.41 -10.91; Ta -3.74 2.15 10.16; Ta 0.66 -4.24 10.20; Ta -1.74 4.15 10.16; Ta -2.04 -0.58 -10.94; Ta 4.66 -0.24 10.20; Ta 2.80 0.62 -10.90; N -7.34 -0.24 8.72; Ta -1.25 -3.35 -10.90; Ta -2.85 2.25 -10.95; Cu 7.31 -1.79 -8.79; Ta 3.60 -2.20 -10.81; Ta 1.98 3.43 -10.94; N 0.26 0.16 11.64; Ta -5.74 0.16 10.17; Ta 1.61 -4.20 -10.86; Ta -0.85 4.25 -10.96; Ta 3.46 -5.04 10.17; N -1.74 -1.84 11.61; Ta -4.83 0.23 -10.88; Ta 5.46 -3.04 10.17; N -2.53 0.97 11.64; N 1.07 -2.65 11.66; N -0.55 2.95 11.64; N 2.26 2.16 11.61; N 3.07 -0.65 11.66; Ta 5.59 -0.21 -10.86; N -4.55 -1.03 11.60; Ta -3.60 5.00 -10.97; N -3.34 3.76 11.57; Ta -5.61 2.99 -10.93; Ta 7.46 -1.04 10.16; Cu 9.17 0.06 -8.79; N 3.86 -3.44 11.62; N 5.05 1.37 11.66; N -5.34 1.75 11.59; N 1.87 -5.44 11.61; N 5.86 -1.45 11.61; Ta -7.59 1.01 -10.94; N -7.33 -0.24 11.59"}, "run_times": ["relaxations with the learned potential PET-MAD, which propose the guest's sites, 3 runs (96 to 198 atoms): 79 to 988 s each on 16 vCPUs (AMD EPYC, Intel Xeon).", "r²SCAN relaxation, 9 runs (96 atoms): 94 to 552 s each on 8 vCPUs (AMD EPYC, Intel Xeon).", "r²SCAN single point, with a search for lower electronic states, in the DFT code, 2 runs (96 atoms): 359 to 745 s each on 8 vCPUs (AMD EPYC, Intel Xeon).", "PBEsol stresses of the perfect crystal, for its lattice, in the DFT code (6 atoms): 51 s on 16 vCPUs (AMD EPYC).", "PBEsol single point, with a search for lower electronic states, in the DFT code, 2 runs (96 atoms): 172 to 186 s each on 8 vCPUs (AMD EPYC, Intel Xeon).", "RPBE stresses of the perfect crystal, for its lattice, in the DFT code (6 atoms): 49 s on 16 vCPUs (AMD EPYC).", "RPBE single point, with a search for lower electronic states, in the DFT code, 2 runs (96 atoms): 235 to 327 s each on 8 vCPUs (AMD EPYC, Intel Xeon).", "r²SCAN relaxation, 3 runs (198 atoms): 16 to 57 s each on one H100.", "r²SCAN relaxation, 20 runs (198 atoms): 335 to 3,055 s each on 16 vCPUs (AMD EPYC, Intel Xeon, Intel Xeon 6975P-C).", "r²SCAN single point, with a search for lower electronic states, in the DFT code, 6 runs (198 atoms): 80 to 535 s each on one H100.", "r²SCAN single point, with a search for lower electronic states, in the DFT code, in which at least one calculation stopped for want of memory, 6 runs: 188 to 683 s each on 16 vCPUs (Intel Xeon).", "r²SCAN single point, with a search for lower electronic states, in the DFT code, 6 runs (198 atoms): 599 to 1,160 s each on 32 vCPUs (AMD EPYC, Intel Xeon).", "PBEsol single point, with a search for lower electronic states, in the DFT code (198 atoms): 965 s on 16 vCPUs (Intel Xeon 6975P-C).", "PBEsol single point, with a search for lower electronic states, in the DFT code, 5 runs (198 atoms): 44 to 95 s each on one H100.", "RPBE single point, with a search for lower electronic states, in the DFT code (198 atoms): 1,023 s on 16 vCPUs (Intel Xeon 6975P-C).", "RPBE single point, with a search for lower electronic states, in the DFT code, 5 runs (198 atoms): 32 to 215 s each on one H100."]}